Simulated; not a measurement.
{"formula": "C8H2Cl5N", "space_group": "P2_1/m", "property": "electric field gradients and quadrupole couplings", "method": {"name": "r²SCAN+rVV10", "program": "dft", "known_error": "In our tests on 74 crystals, 83 quadrupole couplings of various elements lay typically 10% from the measured ones, and within 25% four times in five, though small ones can be far off."}, "notes": ["The gradients are for atoms at rest. Vzz is the tensor's principal value of largest size. A coupling is the size of eQVzz/h, for the isotope's tabulated quadrupole moment Q (Stone, IAEA, INDC(NDS)-0833, 2021). A site's number counts its element's sites in the structure's order.", "Our tests had no ²H, and no ¹⁴N in a molecule. Where water or a CH₃, NH₃ or NH₄ group turns, a measured coupling is an average, and can be far smaller.", "The remaining notes are on the crystal's structure and ground state.", "In a crystal of molecules, the gap in r²SCAN+rVV10 was typically 35 to 45% narrower than by G₀W₀ in our tests."], "caution": "Some of these results are doubtful; see the notes after them.", "values": {"sites": {"C1": {"Vzz_1e21_V_per_m2": -2.84, "asymmetry": 0.8}, "C2": {"Vzz_1e21_V_per_m2": 2.75, "asymmetry": 0.31}, "C3": {"Vzz_1e21_V_per_m2": -2.54, "asymmetry": 0.92}, "C4": {"Vzz_1e21_V_per_m2": 2.42, "asymmetry": 0.37}, "C5": {"Vzz_1e21_V_per_m2": 2.01, "asymmetry": 0.95}, "C6": {"Vzz_1e21_V_per_m2": -2.75, "asymmetry": 0.61}, "C7": {"Vzz_1e21_V_per_m2": -2.99, "asymmetry": 0.32}, "C8": {"Vzz_1e21_V_per_m2": 1.99, "asymmetry": 0.78}, "H1": {"Vzz_1e21_V_per_m2": 2.81, "asymmetry": 0.07, "isotope": "2H", "quadrupole_coupling_size_MHz": 0.194, "highest_NQR_line_MHz": 0.149}, "H2": {"Vzz_1e21_V_per_m2": 2.85, "asymmetry": 0.07, "isotope": "2H", "quadrupole_coupling_size_MHz": 0.197, "highest_NQR_line_MHz": 0.151}, "N": {"Vzz_1e21_V_per_m2": -7.81, "asymmetry": 0.36, "isotope": "14N", "quadrupole_coupling_size_MHz": 3.86, "highest_NQR_line_MHz": 3.25}, "Cl1": {"Vzz_1e21_V_per_m2": 34.8, "asymmetry": 0.26, "Vzz_axis": "towards a neighbouring C", "isotope": "35Cl", "quadrupole_coupling_size_MHz": 68.8, "highest_NQR_line_MHz": 34.8}, "Cl2": {"Vzz_1e21_V_per_m2": 36.5, "asymmetry": 0.15, "Vzz_axis": "towards a neighbouring C", "isotope": "35Cl", "quadrupole_coupling_size_MHz": 72.1, "highest_NQR_line_MHz": 36.2}, "Cl3": {"Vzz_1e21_V_per_m2": 36.3, "asymmetry": 0.18, "Vzz_axis": "towards a neighbouring C", "isotope": "35Cl", "quadrupole_coupling_size_MHz": 71.8, "highest_NQR_line_MHz": 36.1}, "Cl4": {"Vzz_1e21_V_per_m2": 37.8, "asymmetry": 0.05, "Vzz_axis": "towards a neighbouring C", "isotope": "35Cl", "quadrupole_coupling_size_MHz": 74.7, "highest_NQR_line_MHz": 37.4}}}, "structure": {"cell": {"a": 7.804, "b": 6.886, "c": 9.377, "beta": 98.2}, "sites": [["C", "2e", 0.0323, 0.25, 0.006], ["C", "2e", 0.0757, 0.25, 0.155], ["C", "2e", 0.6631, 0.25, 0.295], ["C", "2e", 0.7235, 0.25, 0.0246], ["C", "2e", 0.7683, 0.25, 0.1721], ["C", "2e", 0.8583, 0.25, 0.9412], ["C", "2e", 0.9358, 0.25, 0.3901], ["C", "2e", 0.9405, 0.25, 0.2353], ["H", "2e", 0.2097, 0.25, 0.2046], ["H", "2e", 0.5901, 0.25, 0.9731], ["N", "2e", 0.784, 0.25, 0.4277], ["Cl", "2e", 0.121, 0.25, 0.51], ["Cl", "2e", 0.1963, 0.25, 0.9013], ["Cl", "2e", 0.8109, 0.25, 0.7565], ["Cl", "4f", 0.4724, 0.539, 0.7088]], "relaxed_in": "r²SCAN+rVV10", "starting_structure": "a measured one from the Crystallography Open Database"}, "ground_state": {"method": "r²SCAN+rVV10", "program": "dft", "energy_above_hull_meV_per_atom": 194, "magnetic_order": "none"}, "notes_on_the_results": {"notes": ["By Löwdin's projections, Cl2's p orbital along the axis of Vzz holds 1.25 electrons, and the two across it 1.93 each on average; Cl3's p orbital along the axis of Vzz holds 1.24 electrons, and the two across it 1.92 each on average; Cl4's p orbital along the axis of Vzz holds 1.24 electrons, and the two across it 1.95 each on average. These counts move charge from anions to cations, so they compare only between sites with like neighbours, and to about 0.03 electron. In our tests such counts followed large changes of a gradient, but not always those of about 10%.", "Where the asymmetry is near 1, Vzz's sign and axis say little.", "The remaining notes are on the crystal's structure and ground state.", "Its volume ends 6% smaller than in the measured structure from which it began. The calculation leaves out thermal and zero-point expansion."]}, "run_times": {"this_property": ["r²SCAN+rVV10 single point with electric field gradients (32 atoms, 80 k-points): 14 s on 16 vCPUs (AMD EPYC).", "r²SCAN+rVV10 single point (32 atoms, 80 k-points): 20 s on 16 vCPUs (AMD EPYC).", "Together these used 9.1 vCPU-minutes."]}}